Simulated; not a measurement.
{"film": "amorphous In–Hf oxide (In:Hf = 5:1)", "defect": "an oxygen vacancy", "series": "Oxygen vacancies in amorphous In–Hf oxide (In:Hf = 5:1), from site to site", "method": "Plane-wave PAW DFT in our DFT code, at the one k-point (¼, ¼, ¼) and at the film's own fixed lattice. r²SCAN found the structures, with the middle of a smooth cutoff at 330 eV in the searches and then at 540 eV. HSE06, DD-PBE0 and HISS are single points at those structures, at 510 eV. DD-PBE0 has 1/ε∞ = 0.243 of exact exchange, by the film's calculated ε∞, and HISS is a double range-separated hybrid. An even number of electrons was relaxed without spin, and then tested for a lower magnetic state in r²SCAN, but in the hybrids only at saddles with a narrow gap. \"HSE06, relaxed\" is no single point, but has each structure converged again in HSE06. At each charge DFT relaxed starting structures about the site, and for a full shell that stayed there a learned potential proposed more. The lowest form at the site was taken, which needn't be the lowest in the cell. Where hops were searched, it then settled, step by step, into any lower minimum that it reaches with its electrons kept, either over less than 0.2 eV or, if that minimum is no hop away, by a way no higher than its lowest hop. Values are for the settled form unless they say otherwise. A vacancy lies at that O site of the perfect film which is left over when all O are matched to those by the least movement, so it can move while trapped electrons stay on some of the same metals. An ionised one often settles at another site, and its main level then includes that move. Annealing, which wasn't done, would let an ionised one find lower sites and the glass close up further about it, and so raise its levels. Where no other start held two electrons, some moved metals or an O by 1 to 3 Å to make room for them, and how fast such a form arises is unknown. A formation energy has the Fermi level at the conduction edge, counts O from ½O₂ and H from ½H₂ at rest, and has Kumagai and Oba's correction for a charge's images. A level (q/q′) is the Fermi level at which those charges tie. Levels are counted from the same method's conduction edge in the perfect cell, with its atoms at rest, so a negative one is in the gap and a positive one in the band. That edge is at Γ, from a 2×2×2 mesh. Electrons that spread over more than a quarter of the atoms are the band's, and give no value. Atoms' shares and charges, lengths and harmonic wavenumbers are r²SCAN's. A free energy adds the ideal gas and three modes for each atom that comes or goes, and no other change in the film's vibrations or edges. To see whether the glass itself had relaxed, each full shell's form was undone, with any missing O put back in the best of up to 25 holes. A form one hop away wasn't, and may include such a gain. It's the end of one of the lowest few hops, and others may end lower. A metal counts as bonded to O and to H within 2.65 and 2.45 Å for In and 2.75 and 2.45 Å for Hf. A bond to O is broken or made if it passes that by 0.15 Å on both sides. Coordinates are in Å from the O, the vacant site, the H or the middle of two H.", "film's_making": "The film is modelled by 6 cubic and periodic cells of 155 atoms, with no surface and no hydrogen of their own. They're fully oxidised (In at +3, Hf at +4), so no cation dopes them, and they have no carriers. A learned potential cooled each from a melt, at 30 K/ps from 1,900 to 700 K, at no pressure. Its cations began mixed at random, and cells so small can't show whether they would separate. 5 more of this film's cells were dropped for beginning to crystallise. r²SCAN relaxed the cells to zero pressure, though a cube keeps a shear stress, mostly of 1 to 2 GPa, and aged them: it put a vacancy (neutral, and +2) or a proton at each O, or a hydride beside each metal atom, relaxed, undid that and relaxed again, and kept forms that were over 0.04 eV lower with no O–O or metal–metal bond. A wider search can still find lower ones. A sputtered or ALD film isn't made so, and its structure may differ.", "known_errors": "A random sample of defects was repeated, across some tens of amorphous oxides of In or Sn with various other cations. At the same structures, 34 r²SCAN levels differed in VASP by 0.03 eV, and 70 formation energies by 0.05 (root mean squares; 2 and 4% of the gap). From each method's conduction edge, 136 levels lay on average 0.53 eV higher in r²SCAN than in the RPA with G₀W₀'s edge, and 0.38 higher in HSE06 (20 and 14% of G₀W₀'s gap). DD-PBE0's and HISS's differed from the RPA's by 2 and 4% of it (root mean squares), though their gaps are 19 and 23% wider. None of those was a one-electron level, or that of a hydroxyl's own search. The following tests are of the same methods in amorphous In–Ga–Zn oxides, and not in this film. At 34 sites r²SCAN's search was repeated with twice the effort and another seed. Of their 60 forms, 49 kept their energy within 0.05 eV. Seven came out lower, by up to 0.4 eV (about 30% of r²SCAN's gap), and four higher, by up to 0.75. Forms in five compositions were relaxed again in cells eight times as large, in r²SCAN at the lower cutoff and with no new search. Some bare vacancies then gave their electrons to the band, and fell by 0.4 to 1.5 eV (30% of r²SCAN's gap or more), so the small cell can hold forms that a film wouldn't. They were all three neutral ones whose filled level lay within 0.3 eV of the conduction edge, three of 13 from there to 0.7, and seven of nine at +1 within 0.6, but none of 13 deeper forms. With electrons kept at the defect, 39 levels moved by 0.05 eV (root mean square; 4% of that gap), and 81 formation energies by 0.06, but 20 others, in which more than five atoms move over 0.5 Å, by 0.18 (15%). Where the ionised vacancy barely stays at its site, how far it settles depends on the search. ", "lab_check": "Nothing that this method gives for defects in this film has been checked against measurements. Against six measured amorphous oxides with Sn or Mg, HSE06's gaps were on average 31% too narrow, and HISS's and DD-PBE0's 12 and 15% off (root mean squares). What follows is of the same method in oxides of In, Ga and Zn alone. We found no measured thermodynamic level or formation energy of this defect in an amorphous film, so those and their trends with composition are unchecked. In crystalline ZnO, each method makes the vacancy deep, with no stable +1 charge, as is observed. Its filled level's depth there was 32% (1.0 eV) less than its absorption peak's energy in HSE06, which misses our bar of 0.8 eV, and 9 to 11% less in DD-PBE0 and HISS. With no bar set, 53 neutral vacancies' filled levels in amorphous InGaZnO₄ were compared with the mean optical depths of states in two sorts of transistor, which were put down to vacancies only by comparison with DFT. On average HSE06's were 17 and 31% too shallow, DD-PBE0's 36 and 13% too deep, and HISS's within 15%. HSE06's gap of amorphous InGaZnO₄ is 21% under measured ones, and DD-PBE0's and HISS's are 8 to 9% over.", "cell": {"atoms": "In50 Hf10 O95", "side_Å": 12.64, "film's_density_g/cm³": 7.47}, "site": "cell 1, site 151 (In3), an O that was chosen at random, apart from its cell's others", "that_O_in_the_perfect_film": {"its_metals_(and_how_many_O_each_has)": "In at 2.05 Å (5 O), In at 2.09 Å (6 O), In at 2.13 Å (6 O)", "Bader_charge_e": -1.27, "electron's_potential_energy_over_the_mean_at_O_eV": 0.67, "atoms_within_3.5_Å_xyz": "O 0.00 0.00 0.00; In -1.40 0.87 1.22; In 2.09 0.03 0.05; In -0.48 0.89 -1.88; O 1.70 0.16 -2.03; O -1.15 2.39 -0.39; O -2.75 -0.52 0.29; O 2.15 -0.09 2.12; O -0.60 -2.07 2.12; O 2.17 -2.08 -0.50; O -0.10 2.12 2.31; O -1.57 -0.63 -2.69; In 0.75 -3.07 0.67; O 2.45 2.23 0.20; In 0.59 3.23 0.51; O -1.11 -3.27 -0.46"}, "cell's_gap_eV": {"r²SCAN": 1.62, "HSE06": 2.54, "DD-PBE0": 3.18, "HISS": 3.42, "HSE06, relaxed": 2.63}, "calculated_static_permittivity_in_the_correction": 18.2, "charges": [{"charge": "+2", "starting_structures": "27", "film's_change": {"furthest_move": "O by 1.35 Å", "move_over_0.5_Å": "3 O", "bonds_broken": "2 In–O", "bonds_made": "2 In–O and 1 Hf–O"}, "atoms_within_3.5_Å_xyz": "In -1.34 0.72 1.34; In 2.22 0.11 0.08; O 1.39 0.23 -1.82; O -0.96 2.07 -0.42; O -0.77 -1.31 1.88; In -0.63 0.97 -2.23; O -2.61 -0.35 -0.02; O 2.00 -0.14 2.09; O 2.03 -2.01 -0.56; In 0.59 -2.96 0.67; O -0.09 2.11 2.28; O -1.66 -0.68 -2.79; O 2.42 2.26 0.22; In 0.55 3.27 0.51; O -1.24 -3.20 -0.39", "formation_energy_eV": {"r²SCAN": 2.28, "HSE06": 2.53, "DD-PBE0": 3.1, "HISS": 3.73, "HSE06, relaxed": 2.62}, "of_which_the_images'_correction_in_r²SCAN_eV": 0.29, "a_lower_form_one_hop_away": {"hop": "the vacancy moves", "barrier_in_r²SCAN_eV": 0.6, "formation_energy_eV": {"r²SCAN": 1.7, "HSE06": 1.84, "DD-PBE0": 2.42, "HISS": 2.88, "HSE06, relaxed": 1.9}}}, {"charge": "+1", "starting_structures": "4, of which 3 gave electrons to the conduction band", "trapped_electrons": {"of_the_highest_filled_level": "In with 4 O has 21% (and gains 0.39 e), In with 5 O has 9% (and gains 0.13 e)", "closest_of_those_metals": "In–In at 3.51 Å, against 5.73 in the perfect film"}, "film's_change": {"furthest_move": "In by 3.44 Å", "move_over_0.5_Å": "11 In, 13 O and 1 Hf", "bonds_broken": "16 In–O and 2 Hf–O", "bonds_made": "18 In–O"}, "trapped_electrons'_Kohn–Sham_level_eV": {"r²SCAN": -0.58, "HSE06": -1.0, "DD-PBE0": -1.61, "HISS": -1.46, "HSE06, relaxed": -1.07}, "formation_energy_eV": {"r²SCAN": 5.3, "HSE06": 5.18, "DD-PBE0": 5.5, "HISS": 6.05, "HSE06, relaxed": 5.21}, "of_which_the_images'_correction_in_r²SCAN_eV": 0.18}, {"charge": "0", "starting_structures": "61, of which 39 gave electrons to the conduction band and 7 went to another place or bonding", "trapped_electrons": {"of_the_highest_filled_level": "In with 4 O has 21% (and gains 0.65 e), In with 4 O has 14% (and gains 0.46 e)", "closest_of_those_metals": "In–In at 2.92 Å, against 3.24 in the perfect film"}, "film's_change": {"furthest_move": "O by 1.31 Å", "move_over_0.5_Å": "2 O and 1 In", "bonds_broken": "2 In–O", "bonds_made": "2 In–O"}, "atoms_within_3.5_Å_xyz": "In 2.16 0.09 0.04; In -0.60 1.00 -1.84; In -1.58 1.29 0.89; O 1.49 0.11 -1.91; O -2.72 -0.53 0.30; O 1.95 -0.14 2.06; O 2.21 -2.04 -0.39; O -0.55 -2.09 2.12; O -0.13 2.13 2.24; O -1.47 -0.60 -2.74; O 2.34 2.26 0.13; In 0.82 -3.08 0.75; O -1.02 -3.16 -0.46; In 0.54 3.35 0.53", "trapped_electrons'_Kohn–Sham_level_eV": {"r²SCAN": -1.02, "HSE06": -1.57, "DD-PBE0": -2.19, "HISS": -2.11, "HSE06, relaxed": -1.49}, "formation_energy_eV": {"r²SCAN": 3.7, "HSE06": 3.5, "DD-PBE0": 3.5, "HISS": 4.02, "HSE06, relaxed": 3.49}}], "level_(+2/0)_from_the_conduction_edge_eV": {"r²SCAN": 0.71, "HSE06": 0.49, "DD-PBE0": 0.2, "HISS": 0.15, "HSE06, relaxed": 0.44}, "that_level_with_the_lower_forms_one_hop_away_eV": {"r²SCAN": 1.0, "HSE06": 0.83, "DD-PBE0": 0.54, "HISS": 0.57, "HSE06, relaxed": 0.79}, "stable_charge_at_the_conduction_edge,_before_any_hop": {"r²SCAN": "+2", "HSE06": "+2", "DD-PBE0": "+2", "HISS": "+2", "HSE06, relaxed": "+2"}, "those_methods_agree_on_it": true, "notes": ["At charge +1, in r²SCAN, the highest filled level lies over the conduction edge or within 0.6 eV of it, so in a larger cell the band may take its electrons.", "At charge +1, the form given is a separate and much higher structure, and not the lowest charge's form with one electron fewer, so no level is taken from it.", "At charge 0, r²SCAN's search found a way under 0.2 eV high on which it gives electrons to the conduction band.", "At charge 0, the first starts gave no form, so further ones moved metals or an O by 1 to 3 Å, and how fast this one arises is unknown.", "At charge 0, a start in which the vacancy went to another site lay 0.5 eV lower in the search."], "note_on_the_runs": "A run of rough relaxations has up to four, with the time of all and the steps of the longest.", "run_times": ["rough r²SCAN relaxations of a search, in our DFT code, 44 runs (154 to 155 atoms): 128 to 2,196 s each on 4 vCPUs (AMD EPYC, Intel Xeon).", "relaxations with a learned potential, and not DFT, 2 runs (154 atoms): 8 s each on one shared H100.", "r²SCAN relaxation and single point, in our DFT code, 4 runs (154 to 155 atoms): 311 to 774 s each on 8 vCPUs (Intel Xeon).", "single points in HSE06, DD-PBE0, HISS, with the search for lower states, in our DFT code, 4 runs (154 to 155 atoms): 42 to 175 s each on one H100.", "HSE06 relaxation and single point, in our DFT code, 4 runs (154 to 155 atoms): 23 to 63 s each on one H100.", "the molecule O₂ in each method, in our DFT code (2 atoms): 53 s on one H200.", "r²SCAN force constants by finite differences, in our DFT code (155 atoms): 797 s on 8 vCPUs (Intel Xeon).", "single points in r²SCAN, HSE06, DD-PBE0, HISS, with the search for lower states, in our DFT code (155 atoms): 121 s on one H100.", "single points in HSE06, with the search for lower states, in our DFT code (155 atoms): 41 s on one H100."]}